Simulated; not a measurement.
{"material": "A free film of hexagonal (P-3m1) La2O3 with (10-10) faces, 4 layers of cations thick, in a 2×1 cell, at its crystal's own lattice, with 2 × (H2O taken up) on each face of the cell", "series": ["A free film of hexagonal (P-3m1) La2O3 with (10-10) faces, 4 layers of cations thick, in a 2×1 cell, at its crystal's own lattice, with n × (H2O taken up) on each face of the cell. What changes is the number n.", "A free film of hexagonal (P-3m1) La2O3 with (10-10) faces, 4 layers of cations thick, in a 2×1 cell, at its crystal's own lattice, with both faces ended alike. What changes is the ending."], "method": "Plane-wave PAW DFT in VASP 6.6.1, with static nuclei and a 600 eV cutoff, on a neutral periodic film of La16O28H8 with 14 Å of vacuum and a dipole correction. It was cut from the crystal's r²SCAN+rVV10 structure (indexed on a cell of 3.927, 3.927 and 6.079 Å at 90.0°, 90.0° and 120.0°), with a face of 7.855 × 6.079 Å at 90.0°. Energies are on a 1×2 k-mesh that is shifted off Γ. Levels are on a 2×2 one with Γ, which can miss a band's edge, and so are HSE06's energies, as differences from r²SCAN+rVV10's. One-shot HSE06 is HSE06's energy and levels on r²SCAN+rVV10's orbitals, without self-consistency. There is no vibrational energy, substrate or electrode. The learned potential PET-MAD, with an electrostatic term of ours, relaxed 543 arrangements of a face on 1 cut of the crystal, with the inside held, and then 48 whole films. It also relaxed 2 starts made from the forms that like films take at another thickness or strain, in a smaller cell or in a like compound. With steps from PET-MAD, r²SCAN+rVV10 relaxed 5 structures, and this is the lowest that keeps the phase. The others ended +0.01, +0.03, +0.03 and +0.10 eV from it. No larger cell was searched, and no other phase unless this film or a like one fell into it. Its cations were cut only as they can be in the face's smallest cell. Every atom was free, with no symmetry. The other functionals' values are single points on that structure and on its crystal's. By our own marks, a film keeps its phase if at most a twentieth of its middle layers' bonds break, as few are new, and as vectors they lie within 0.35 Å of the crystal's on average. A bond that moves by over 1.2 Å counts as broken.", "known_errors": ["r²SCAN+rVV10's adsorption energies of water, with no vibrations, against 10 heats measured on oxides' powders: 39% off on average (our mark is 25%), and 10 are too large in size; the changes between them are 59% off (mark 50%), and 26 of 33 go the right way. This missed our marks.", "r²SCAN+rVV10's adsorption energies of water and ammonia, with no vibrations, against 6 from thermal desorption off single faces of TiO2 and MgO: 24% off on average (our mark is 25%), and 5 are too large in size; the changes between them are 40% off (mark 50%), and 6 of 6 go the right way. This met our marks.", "r²SCAN+rVV10's surface energies with water, against 7 measured on powders: 62% off on average (our mark is 25%), and 0 are too large in size; the changes between them are 92% off (mark 50%), and 13 of 17 go the right way. This missed our marks.", "The crystals' ionisation energies in HSE06, one-shot or self-consistent, against 9 from photoemission on oxides and GaN: 7% off on average (our mark is 10%), and 3 are too large in size; the changes between them are 71% off (mark 50%), and 24 of 27 go the right way. This missed our marks.", "A search with twice the effort, from another seed, found a lower form, by over 0.02 J/m², in 3 of 34 films with an ending or moved ions that keep their phase. The largest gain was 0.09 J/m², or 8% of their mean surface energy.", "The records give the forms so found, but a film with no such start may have missed as much.", "With hydrogen on the faces, the levels depend on which of several nearly tied arrangements is lowest. In 33 of our first 94 watered films with several forms, those within 0.1 eV of each other differed by over 0.5 eV in the vacuum's step, and by up to 1.9 eV, or 30% of an ionisation energy.", "In PBEsol, Quantum ESPRESSO's energies for each area differ from VASP's by 1.1% on average, in 82 of our bare films.", "On average over the 28 of our bare La2O3 films that had both, one-shot HSE06 differs from self-consistent HSE06 by 0.1% in the energy for each area, +0.13 eV (+2.4%) in the ionisation energy and +0.15 eV (+3.5%) in the gap."], "doubts": ["Some of these results are doubtful; see the notes after them."], "thickness_at_the_crystal's_density_nm": 1.36, "r²SCAN+rVV10_phase": "Of the 72 bonds that its middle has as cut, it has broken 0, and it has made 0 new. As vectors they lie 0.09 Å from the crystal's. The coordination there is 6.1. So it keeps its phase.", "energies": {"about": "The film's energy over that of its crystal and the gases, for the area of its two faces, so it's their mean. The cell takes up 4 H2O, as free molecules at 0 K.", "surface_energy_J_per_m2": {"r²SCAN+rVV10": 0.086, "r²SCAN": -0.029, "PBEsol": 0.021, "LDA": -0.008, "one-shot HSE06": -0.056, "HSE06": -0.057}, "the_compound's_usual_phase": "hexagonal (P-3m1)", "the_film's_energy_over_that_phase's_crystal_and_the_gases_meV_per_cation": {"r²SCAN+rVV10": 32.1, "r²SCAN": -10.7, "PBEsol": 7.7, "LDA": -2.8, "one-shot HSE06": -20.7, "HSE06": -21.4}, "coverage": "4.19 × (H2O taken up) per nm²", "energy_of_the_change_from_the_bare_film_eV": {"for": "each (H2O taken up)", "r²SCAN+rVV10": -2.323, "r²SCAN": -2.176, "PBEsol": -2.033, "LDA": -2.38, "one-shot HSE06": -2.061, "HSE06": -2.066, "methods_agree_on_the_sign": "yes"}}, "r²SCAN+rVV10_stress": {"about": "The film's stress beyond its crystal's, as the mean of its two faces. It's positive where a face would shrink, and x is along the cell's first axis.", "surface_stress_N_per_m": {"xx": 1.94, "yy": -0.19, "xy": -0.23}}, "levels_eV": {"the_top's_vacuum_over_the_bottom's": {"r²SCAN+rVV10": 0.28, "r²SCAN": 0.28, "PBEsol": 0.32, "LDA": 0.35, "HSE06": 0.25}, "about_the_edges": "Against the vacuum beside each face. The film's own edges are its last filled and first empty levels, wherever in the film they lie. The crystal's edges are those of the bulk, placed by the mean potential at the middle layers' cations, so they leave out surface states and confinement.", "the_film's_own_edges": {"r²SCAN+rVV10": {"top": {"ionisation_energy": 5.64, "electron_affinity": 1.5}, "bottom": {"ionisation_energy": 5.36, "electron_affinity": 1.22}, "gap": 4.14}, "one-shot HSE06": {"top": {"ionisation_energy": 6.36, "electron_affinity": 1.03}, "bottom": {"ionisation_energy": 6.08, "electron_affinity": 0.75}, "gap": 5.34}, "HSE06": {"top": {"ionisation_energy": 6.27, "electron_affinity": 1.22}, "bottom": {"ionisation_energy": 6.02, "electron_affinity": 0.97}, "gap": 5.05}}, "the_crystal's_edges": {"r²SCAN+rVV10": {"top": {"ionisation_energy": 5.64, "electron_affinity": 1.41}, "bottom": {"ionisation_energy": 5.37, "electron_affinity": 1.13}, "gap": 4.24}, "one-shot HSE06": {"top": {"ionisation_energy": 6.36, "electron_affinity": 0.92}, "bottom": {"ionisation_energy": 6.08, "electron_affinity": 0.64}, "gap": 5.44}, "HSE06": {"top": {"ionisation_energy": 6.27, "electron_affinity": 0.89}, "bottom": {"ionisation_energy": 6.01, "electron_affinity": 0.64}, "gap": 5.37}}, "change_in_the_crystal's_ionisation_energy_from_the_bare_film_as_the_faces'_mean": {"r²SCAN+rVV10": -0.04, "one-shot HSE06": -0.05, "HSE06": -0.07, "methods_agree_on_the_sign": "too close to tell"}}, "r²SCAN+rVV10_structure": {"about": "Coordinations are Hoppe's effective ones, with their weighted bond lengths. An anion's charge is Bader's, with its hydrogens'. A face's anions are those down to 1.2 Å under its outer layer of cations. As cut, each layer has cations at more than one height, and the spacings are between the layers' mean heights, not between single planes.", "space_group_within_0.05_A": "P1", "its_cut_leaves_two_like_faces": true, "the_crystal": {"coordination": 6.0, "bond_A": 2.45, "bader_charge_e": 2.08, "anions": ["4 O on 4 cations at 2.38 Å, -1.36 e", "2 O on 6 cations at 2.71 Å, -1.43 e"]}, "layers_of_cations_from_the_top": {"coordination": [5.9, 6.1, 6.1, 5.8], "bond_A": [2.454, 2.45, 2.451, 2.447], "bader_charge_e": [2.13, 2.08, 2.08, 2.13]}, "spacings_between_them_A": [3.342, 3.432, 3.354], "their_changes_from_the_crystal's_percent": [-1.7, 0.9, -1.4], "each_face's_anions_and_any_foreign_ones_inside": {"top": ["2 O on 4 cations at 2.39 Å, -1.36 e", "2 O on 5 cations at 2.58 Å, -1.39 e", "4 OH on 2 cations at 2.47 Å, -0.76 e"], "bottom": ["2 O on 4 cations at 2.38 Å, -1.36 e", "2 O on 5 cations at 2.61 Å, -1.40 e", "4 OH on 2 cations at 2.44 Å, -0.75 e"]}, "cell_A": [[7.855, 0.0, 0.0], [0.0, 6.079, 0.0], [0.0, 0.0, 29.2]], "fractional_positions": {"H": "0.9470 0.5221 0.7611; 0.4469 0.5222 0.7611; 0.6670 0.7159 0.7559; 0.1667 0.7162 0.7559; 0.8524 0.3319 0.2913; 0.3939 0.3003 0.2883; 0.2509 0.5909 0.2429; 0.7393 0.6298 0.2389", "O": "0.9930 0.3741 0.7587; 0.4930 0.3743 0.7586; 0.7665 0.7780 0.7414; 0.2664 0.7781 0.7414; 0.0000 0.0167 0.6840; 0.5000 0.0164 0.6839; 0.2491 0.3632 0.6610; 0.7490 0.3632 0.6610; 0.0009 0.6428 0.6161; 0.5010 0.6425 0.6160; 0.2510 0.0036 0.5806; 0.7509 0.0045 0.5805; 0.0016 0.3547 0.5377; 0.5007 0.3536 0.5375; 0.7512 0.6533 0.5014; 0.2514 0.6541 0.5011; 0.0006 0.0048 0.4595; 0.5025 0.0035 0.4586; 0.7493 0.3632 0.4227; 0.2550 0.3630 0.4225; 0.0029 0.6413 0.3824; 0.5014 0.6509 0.3770; 0.7616 0.9832 0.3526; 0.2351 0.9862 0.3523; 0.9628 0.3739 0.3030; 0.5014 0.2478 0.3000; 0.2608 0.6974 0.2671; 0.7424 0.7441 0.2616", "La": "0.2406 0.1829 0.7298; 0.7407 0.1829 0.7298; 0.7522 0.7502 0.6557; 0.2522 0.7503 0.6557; 0.9996 0.2468 0.6173; 0.4995 0.2465 0.6172; 0.5012 0.7570 0.5394; 0.0017 0.7575 0.5393; 0.7517 0.2502 0.4998; 0.2506 0.2509 0.4995; 0.7513 0.7619 0.4221; 0.2522 0.7627 0.4217; 0.5027 0.2636 0.3841; 0.0012 0.2510 0.3825; 0.9969 0.7768 0.3095; 0.5018 0.8435 0.3076"}}, "notes_on_the_results": {"doubts": ["The bare film that its change counts from is only metastable, 0.11 J/m² over one that has left the phase, in r²SCAN+rVV10."]}, "run_times": ["a crystal's r²SCAN+rVV10 relaxation in VASP, with steps from PET-MAD (5 atoms): 461 s on 8 vCPUs (AMD EPYC).", "a search of the faces with the learned potential PET-MAD, 5 runs (20 to 52 atoms): 148 to 359 s each on 16 vCPUs (AMD EPYC, Intel Xeon).", "a film's r²SCAN+rVV10 relaxation in VASP, with steps from PET-MAD, 7 runs (20 atoms): 701 to 2,282 s each on 8 vCPUs (AMD EPYC, Intel Xeon).", "a film's r²SCAN+rVV10 relaxation in VASP, with steps from PET-MAD, 5 runs (52 atoms): 893 to 1,553 s each on 16 vCPUs (AMD EPYC, Intel Xeon).", "relaxations with the learned potential PET-MAD, 2 runs (52 atoms): 39 to 47 s each on 8 vCPUs (AMD EPYC).", "a film's single points in VASP, in r²SCAN+rVV10, r²SCAN, PBEsol and the LDA, with Bader's charges by critic2 (52 atoms): 1,197 s on 16 vCPUs (Intel Xeon).", "a film's one-shot HSE06 single point in VASP, after one in r²SCAN+rVV10, 2 runs (20 to 52 atoms): 379 to 1,883 s each on 16 vCPUs (AMD EPYC).", "a film's HSE06 single point in VASP, after one in r²SCAN+rVV10 (52 atoms): 6,621 s on 32 vCPUs (Intel Xeon).", "a crystal's single points in VASP, in r²SCAN+rVV10, r²SCAN, PBEsol and the LDA, with Bader's charges by critic2, 3 runs (5 to 10 atoms): 144 to 224 s each on 8 vCPUs (AMD EPYC, Intel Xeon).", "a crystal's one-shot HSE06 single point in VASP, after one in r²SCAN+rVV10, 3 runs (5 to 10 atoms): 145 to 194 s each on 8 vCPUs (AMD EPYC).", "a crystal's HSE06 single point in VASP, after one in r²SCAN+rVV10, 3 runs (5 to 10 atoms): 1,448 to 3,226 s each on 16 vCPUs (AMD EPYC).", "a film's single points in VASP, in r²SCAN+rVV10, r²SCAN, PBEsol and the LDA, with Bader's charges by critic2 (20 atoms): 649 s on 8 vCPUs (AMD EPYC).", "a film's HSE06 single point in VASP, after one in r²SCAN+rVV10 (20 atoms): 2,860 s on 16 vCPUs (Intel Xeon).", "a molecule's r²SCAN+rVV10 relaxation in VASP, and its single points in the other functionals (3 atoms): 457 s on 16 vCPUs (AMD EPYC)."]}